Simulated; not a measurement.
{"formula": "KLiPuBr6", "space_group": "P-31c", "property": "magnetic ordering temperature, exchange couplings and magnons", "method": {"name": "r²SCAN+U (U = 1 eV on Pu) fit to collinear orders' energies, with a classical Monte Carlo", "program": "The DFT code and UppASD 6.0.2", "known_error": "Our tests had too few crystals with such spins to give its error."}, "notes": ["These values belong to the calculated collinear order, which may well not be the real one, and another order would have others.", "The couplings are from the energies of collinear orders, with the relaxed crystal held. 9 runs were made, in cells of up to 36 atoms. The k-meshes have 8 to 32 points. The order's distortion, which is averaged out of the structure, is left out of these runs too. It lowers the calculated order, so the model can understate that order's stability and its ordering temperature.", "The Curie–Weiss temperature is much rougher than an ordering temperature, and can have the wrong sign where couplings compete.", "With the same couplings, quantum spins S would have mean-field and Curie–Weiss temperatures (S + 1)/S times as large as these classical ones.", "With a U the couplings and magnons may still be too strong. Classical spins order too low, which can hide that in the temperature.", "The remaining notes are on the crystal's structure and ground state.", "An order of f orbitals can distort a crystal far more here than it really does.", "r²SCAN+U can choose the wrong magnetic order, or give one to a crystal that really has none."], "caution": "Some of these results are doubtful; see the notes after them.", "values": {"curie_temperature_K": null}, "structure": {"cell": {"a": 7.141, "c": 14.305}, "sites": [["K", "2b", 0, 0, 0], ["Li", "2c", "1/3", "2/3", 0.25], ["Pu", "2d", "2/3", "1/3", 0.25], ["Br", "12i", -0.0009, 0.3641, 0.6402]], "relaxed_in": "r²SCAN+U (U = 1 eV on Pu)", "starting_structure": "a calculated one from the Alexandria database"}, "ground_state": {"method": "r²SCAN+U", "program": "dft", "energy_above_hull_meV_per_atom": 14, "magnetic_order": "ferromagnetic", "kind_of_order_is_decided_in_this_method": false}, "notes_on_the_results": {"notes": ["Because of the f moments of Pu, none of the figures below is given as a value.", "They are fitted to E = −Σ J e·e over pairs of unit vectors, so a positive J favours parallel spins. There are 2 couplings, out to 8.3 Å, which take in those of longer bonds. The fit misses the energies by 0.01 meV per spin, where those energies span 0.39 meV per spin. The spins are Pu 4.0 μB, by the orders' net moments. Spin–orbit coupling is left out, and the functional describes the f moments of Pu badly, so what follows may be far from the truth.", "The chief couplings in meV, each with the first atom's number of such neighbours: Pu–Pu +0.09 (6 at 7.14 Å), 0.00 (6 at 8.26 Å).", "All of one atom's couplings add up to: Pu +0.51 meV.", "Cooled in UppASD, the model ends in another collinear order, 0.03 meV per spin below this order. That gain is 10.3% of the cooled state's energy. In that state the Pu–Pu pairs at 8.26 Å that are parallel in this order have a mean cosine of −1.00.", "In a classical Monte Carlo (UppASD) the cooled state orders at 1.4 K, against 2.2 K in mean field. That state isn't the collinear order that was calculated. The Curie–Weiss temperature is +2.0 K for these classical spins.", "The remaining notes are on the crystal's structure and ground state.", "The ground state's moments on plutonium are the spins alone, without the orbital moments that spin–orbit coupling brings. The real moments on plutonium, and their order, may be quite different, or they may vanish.", "The magnetic order is undecided, since the lowest states are too close to rank with confidence. The spins lie 7.1 Å or more apart and hardly couple, so they would be paramagnetic at all but the lowest temperatures.", "An order of the f orbitals strains the crystal by up to 1.1% and shifts atoms by up to 0.06 Å, which is averaged out in the structure that is given."]}, "run_times": {"this_property": ["r²SCAN+U single point, 2 runs (18 atoms, 32 k-points, spin-polarised): 3.8 to 5.2 min each on 4 vCPUs (Intel Xeon).", "r²SCAN+U single point, 7 runs (36 atoms, spin-polarised): from 54 s to 2.0 min (both of those: 8 k-points) on 16 vCPUs (Intel Xeon), summing to 10 min.", "UppASD, classical Heisenberg Monte Carlo temperature scan with the model's ground state (2 spins and 12 couplings per cell, supercells of some thousands of spins): 47 s on 16 vCPUs (AMD EPYC).", "Together these used 3.5 vCPU-hours."]}}